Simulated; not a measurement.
{"formula": "NbB5O10", "space_group": "P2_1/c", "property": "effective masses", "method": {"name": "r²SCAN without spin–orbit coupling or phonons, as the bare bands' conductivity masses, averaged over each edge's carriers at 300 K", "program": "The DFT code and BoltzTraP2 26.3.1"}, "notes": ["A carrier's mass is the harmonic mean over directions.", "The distance to the next band is the least at one k-point, among the states within 0.1 eV of the edge.", "A density-of-states mass gives the effective density of states at 300 K, and can lie under the conductivity mass where a band isn't parabolic.", "Values are capped at 50 mₑ. A heavier mass is only rough, and the interpolation's noise can make it far too light.", "The remaining notes are on the crystal's structure and ground state.", "In a wide-gap oxide of Ti, V, Nb, Ta, Mo or W, the gap in r²SCAN is typically 0 to 15% below the measured edge of absorption, by our tests."], "caution": "Some of these results are doubtful; see the notes after them.", "structure": {"cell": {"a": 7.525, "b": 14.823, "c": 7.502, "beta": 87.51}, "sites": [["Nb", "4e", 0.1448, 0.1227, 0.4646], ["B", "4e", 0.2229, 0.7261, 0.9917], ["B", "4e", 0.2229, 0.0287, 0.0894], ["B", "4e", 0.223, 0.5034, 0.2858], ["B", "4e", 0.3279, 0.6181, 0.4878], ["B", "4e", 0.5277, 0.7524, 0.9802], ["O", "4e", 0.0814, 0.665, -0.0073], ["O", "4e", 0.1893, 0.6871, 0.5222], ["O", "4e", 0.1691, 0.0531, 0.923], ["O", "4e", 0.1717, 0.0867, 0.231], ["O", "4e", 0.181, 0.0261, 0.6141], ["O", "4e", 0.3092, 0.5474, 0.6227], ["O", "4e", 0.3042, 0.5818, 0.3069], ["O", "4e", 0.3914, 0.692, 0.9609], ["O", "4e", 0.3021, 0.214, 0.5106], ["O", "4e", 0.5065, 0.6587, 0.4922]], "relaxed_in": "r²SCAN", "starting_structure": "a calculated one from the Alexandria database"}, "values": {"electron_mass_mₑ": 7.9, "electron_masses_by_direction_mₑ": {"at 20° from c": 5.6, "at 20° from the normal to the bc plane": 6.7, "along b": 19}, "electron_density_of_states_mass_mₑ": 8.8, "effective_density_of_conduction_states_at_300_K_per_cm3": 6.5e+20, "conduction_bottom_at": "Γ", "distance_to_the_next_conduction_band_eV": 0.0, "hole_mass_mₑ": 23, "hole_masses_by_direction_mₑ": {"at 4° from c": 18, "along b": 18, "at 4° from the normal to the bc plane": "over 50"}, "hole_density_of_states_mass_mₑ": 13, "effective_density_of_valence_states_at_300_K_per_cm3": 1.2e+21, "valence_top_at": "Γ", "distance_to_the_next_valence_band_eV": 0.0}, "ground_state": {"method": "r²SCAN", "program": "dft", "energy_above_hull_meV_per_atom": 112, "magnetic_order": "none"}, "notes_on_the_results": {"notes": ["Two bands meet at the conduction bottom, to within 5 meV.", "Holes, whose edge lies at Γ: 18.3 mₑ at 4° from c, 18.5 along b and 50 at 4° from the normal to the bc plane, with a harmonic mean of 23.3. Their density-of-states mass, with all bands and valleys, is 13.1 mₑ. At the edge's own wavevector, the next band lies 0.04 eV lower. Among the states within 0.1 eV of the edge, that vertical distance falls to zero.", "The remaining notes are on the crystal's structure and ground state.", "The crystal's relaxation moved far from the starting structure."], "on_the_method": {"known_error": "We have no test on bands as narrow as its electrons' and holes', whose masses depend strongly on the functional, and whose real carriers often hop as small polarons."}}, "run_times": {"this_property": ["r²SCAN single point with band energies, 5 runs (64 atoms, 12 k-points): from 15 s (bands at 28 k-points) to 3.8 min (bands at 320 k-points) on 16 vCPUs, summing to 9.2 min.", "BoltzTraP2, band interpolation and Boltzmann transport (64 atoms, 24 bands, 204 irreducible k-points): 6 s on 4 vCPUs (AMD EPYC).", "Together these used 2.5 vCPU-hours."]}}